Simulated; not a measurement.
{"formula": "La3YRu8P8", "space_group": "P4/mmm", "property": "electric field gradients and quadrupole couplings", "method": {"name": "r²SCAN", "program": "dft", "known_error": "In our tests on 74 crystals, 83 quadrupole couplings of various elements lay typically 10% from the measured ones, and within 25% four times in five, though small ones can be far off."}, "notes": ["The gradients are for atoms at rest. Vzz is the tensor's principal value of largest size. A coupling is the size of eQVzz/h, for the isotope's tabulated quadrupole moment Q (Stone, IAEA, INDC(NDS)-0833, 2021). A site's number counts its element's sites in the structure's order."], "values": {"sites": {"La1": {"Vzz_1e21_V_per_m2": -5.78, "asymmetry": 0.0, "Vzz_axis": "along c", "isotope": "139La", "quadrupole_coupling_size_MHz": 28.8, "highest_NQR_line_MHz": 6.17}, "La2": {"Vzz_1e21_V_per_m2": -5.05, "asymmetry": 0.0, "Vzz_axis": "along c", "isotope": "139La", "quadrupole_coupling_size_MHz": 25.1, "highest_NQR_line_MHz": 5.39}, "Y": {"Vzz_1e21_V_per_m2": -3.97, "asymmetry": 0.0}, "Ru1": {"Vzz_1e21_V_per_m2": 3.67, "asymmetry": 0.02, "isotope": "101Ru", "quadrupole_coupling_size_MHz": 40.8, "highest_NQR_line_MHz": 12.2}, "Ru2": {"Vzz_1e21_V_per_m2": 1.8, "asymmetry": 0.66, "isotope": "101Ru", "quadrupole_coupling_size_MHz": 20.0, "highest_NQR_line_MHz": 5.6}, "P1": {"Vzz_1e21_V_per_m2": 0.46, "asymmetry": 0.0}, "P2": {"Vzz_1e21_V_per_m2": 0.49, "asymmetry": 0.0}, "P3": {"Vzz_1e21_V_per_m2": 0.42, "asymmetry": 0.0}, "P4": {"Vzz_1e21_V_per_m2": 3.93, "asymmetry": 0.0}}}, "structure": {"cell": {"a": 4.026, "c": 21.266}, "sites": [["La", "1a", 0, 0, 0], ["La", "2h", 0.5, 0.5, 0.2591], ["Y", "1b", 0, 0, 0.5], ["Ru", "4i", 0, 0.5, 0.129], ["Ru", "4i", 0, 0.5, 0.388], ["P", "2g", 0, 0, 0.183], ["P", "2g", 0, 0, 0.3328], ["P", "2h", 0.5, 0.5, 0.0752], ["P", "2h", 0.5, 0.5, 0.4425]], "relaxed_in": "r²SCAN", "starting_structure": "a guess, made by putting other elements into another crystal's structure, and relaxing or resizing it with learned potentials"}, "ground_state": {"method": "r²SCAN", "program": "dft", "energy_above_hull_meV_per_atom": 0, "magnetic_order": "none"}, "notes_on_the_results": {"notes": ["At Y, Ru1, Ru2, P1, P2, P3 and P4, a coarser mesh of k-points may change the gradient by up to a quarter, or by 0.04 × 10²¹ V/m² where it is small."]}, "run_times": {"this_property": ["r²SCAN single point with electric field gradients, 2 runs (20 atoms): 14 s (288 k-points) and 20 s (512 k-points) on 16 vCPUs (AMD EPYC)."]}}